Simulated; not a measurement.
{"formula": "C17H20ClN", "space_group": "P2_1", "property": "relaxed structure and formation energy", "method": {"name": "r²SCAN+rVV10", "program": "dft", "known_error": "On molecular and organic crystals with hydrogen in our tests, none with a Hubbard U, it put 14 formation energies 0.1 eV per atom below their measured enthalpies, and made volumes 5% too small, on average. Its competing phases and elements may have used any of our builds. Put on one zero, their energies agreed within 0.13 meV per atom in nine of ten, but about one magnetic run in fifty ended in another state."}, "notes": ["The hull is built from a list of measured and predicted phases of these elements, in the same method. Most of those were relaxed by a learned potential and then loosely by DFT, which in a few left the potential's cell as it was.", "The formation energy leaves out zero-point energy, which matters with so much hydrogen.", "The cohesive energy is relative to free atoms, and not to free molecules.", "An organic compound can lie far above the hull and still keep, since its bonds change only over high barriers.", "The groups are judged by their atoms' distances, and leave out bonds to metals.", "A label such as C1 counts that element's sites, in the structure's order.", "The formation energy is relative to graphite, H₂ molecules, N₂ molecules and Cl₂ molecules.", "Our list of phases has no other structure of this formula, so none was compared.", "In a crystal of molecules, the gap in r²SCAN+rVV10 was typically 35 to 45% narrower than by G₀W₀ in our tests."], "values": {"formation_energy_eV_per_atom": -0.068, "energy_above_hull_meV_per_atom": 172, "cohesive_energy_eV_per_atom": 4.78, "band_gap_eV": 3.76, "gap_is_direct": true, "least_direct_gap_eV": 3.76, "density_g_per_cm3": 1.24, "volume_Å3_per_atom": 9.37, "magnetic_order": "none", "covalent_groups_of_non_metals_per_formula_unit": {"C17H20ClN": 1}, "dimensions_of_bonding": 0, "is_polar": true, "nearest_neighbours_Å": {"C–H": 1.08, "C–C": 1.39, "C–N": 1.45, "C–Cl": 1.83}, "neighbours": {"C1 and C8": "3 C at 1.39 to 1.50 Å", "C2, C5, C6, C7, C9, C10, C12, C13, C14 and C15": "1 H at 1.08 to 1.09 Å and 2 C at 1.39 to 1.40 Å (C–C–C 120 to 121°)", "C3, C4 and C11": "2 H at 1.09 to 1.10 Å (106 to 107° apart), 1 N at 1.45 to 1.46 Å and 1 C at 1.50 to 1.52 Å (N–C–C 110 to 113°)", "C16": "1 H at 1.09 Å, 2 C at 1.51 and 1.52 Å (C–C–C 113°) and 1 Cl at 1.83 Å", "C17": "3 H at 1.09 Å and 1 C at 1.51 Å", "H1, H2, H3, H4, H5, H6, H7, H8, H9, H10, H11, H12, H13, H14, H15, H16, H17, H18, H19 and H20": "1 C at 1.08 to 1.10 Å", "N": "3 C (1 at 1.45 and 2 at 1.46 Å)", "Cl": "1 C at 1.83 Å"}, "lowest_mixture_of_other_formulas": [{"formula": "CH4", "space_group": "I-43m", "share_of_atoms": 0.513, "formation_energy_eV_per_atom": -0.258, "structure_is_from": "the Materials Project"}, {"formula": "C", "share_of_atoms": 0.333}, {"formula": "NH4Cl", "space_group": "P-43m", "share_of_atoms": 0.154, "formation_energy_eV_per_atom": -0.706, "structure_is_from": "the Materials Project"}], "energy_above_that_mixture_meV_per_atom": 172}, "structure": {"cell": {"a": 9.469, "b": 7.043, "c": 11.817, "beta": 111.99}, "sites": [["C", "2a", 0.0073, 0.0072, 0.3172], ["C", "2a", 0.0466, 0.6921, 0.4047], ["C", "2a", 0.0704, 0.1899, 0.29], ["C", "2a", 0.0911, 0.1016, 0.0984], ["C", "2a", 0.104, 0.8558, 0.3722], ["C", "2a", 0.1084, 0.1767, 0.618], ["C", "2a", 0.1475, 0.4898, 0.7066], ["C", "2a", 0.1948, 1, 0.0481], ["C", "2a", 0.2055, 0.3258, 0.6744], ["C", "2a", 0.2109, 0.057, 0.9408], ["C", "2a", 0.2702, 0.3237, 0.2345], ["C", "2a", 0.2762, 0.8419, 0.1105], ["C", "2a", 0.3076, 0.9581, 0.897], ["C", "2a", 0.3726, 0.7438, 0.0672], ["C", "2a", 0.3895, 0.8026, 0.9605], ["C", "2a", 0.4108, 0.312, 0.352], ["C", "2a", 0.4839, 0.6508, 0.6469], ["H", "2a", 0.0002, 0.005, 0.0981], ["H", "2a", 0.0236, 0.7874, 0.7597], ["H", "2a", 0.0348, 0.2224, 0.0397], ["H", "2a", 0.1222, 0.5762, 0.4494], ["H", "2a", 0.1357, 0.2589, 0.3771], ["H", "2a", 0.1526, 0.0487, 0.5924], ["H", "2a", 0.1479, 0.1789, 0.8904], ["H", "2a", 0.2096, 0.4586, 0.2305], ["H", "2a", 0.2249, 0.8692, 0.3908], ["H", "2a", 0.2227, 0.6065, 0.7507], ["H", "2a", 0.2639, 0.7974, 0.1942], ["H", "2a", 0.3077, 0.3224, 0.1574], ["H", "2a", 0.3268, 0.3142, 0.695], ["H", "2a", 0.3189, 0.0039, 0.8132], ["H", "2a", 0.3793, 0.3061, 0.4318], ["H", "2a", 0.3827, 0.6504, 0.5632], ["H", "2a", 0.4352, 0.6219, 0.1168], ["H", "2a", 0.4667, 0.7263, 0.9282], ["H", "2a", 0.4492, 0.6615, 0.725], ["H", "2a", 0.4552, 0.0169, 0.3462], ["N", "2a", 0.1728, 0.16, 0.2252], ["Cl", "2a", 0.5137, 0.5362, 0.3694]], "relaxed_in": "r²SCAN+rVV10", "before_relaxation": {"source": "a measured one from the Crystallography Open Database", "space_group": "P2_1", "cell": {"a": 9.547, "b": 7.151, "c": 12.171, "beta": 111.48}, "sites": [["C", "2a", 0.0075, 0, 0.3177], ["C", "2a", 0.0483, 0.694, 0.4049], ["C", "2a", 0.0681, 0.1808, 0.2894], ["C", "2a", 0.0897, 0.0943, 0.1038], ["C", "2a", 0.1033, 0.8547, 0.3725], ["C", "2a", 0.1044, 0.1768, 0.6173], ["C", "2a", 0.1452, 0.4796, 0.7049], ["C", "2a", 0.192, 0.9968, 0.0527], ["C", "2a", 0.2002, 0.3187, 0.6723], ["C", "2a", 0.2078, 0.0554, 0.9493], ["C", "2a", 0.2658, 0.3153, 0.2344], ["C", "2a", 0.272, 0.8396, 0.109], ["C", "2a", 0.3023, 0.9608, 0.9044], ["C", "2a", 0.3651, 0.746, 0.064], ["C", "2a", 0.3813, 0.8068, 0.9619], ["C", "2a", 0.4038, 0.3072, 0.3479], ["C", "2a", 0.4886, 0.6529, 0.6514], ["H", "2a", 0.0062, 0.0095, 0.1002], ["H", "2a", 0.0169, 0.7596, 0.7598], ["H", "2a", 0.0457, 0.2065, 0.0559], ["H", "2a", 0.1151, 0.5951, 0.4424], ["H", "2a", 0.1217, 0.2491, 0.3637], ["H", "2a", 0.1422, 0.0667, 0.5942], ["H", "2a", 0.1534, 0.1615, 0.9086], ["H", "2a", 0.2077, 0.4304, 0.2333], ["H", "2a", 0.208, 0.8657, 0.388], ["H", "2a", 0.2126, 0.5775, 0.7433], ["H", "2a", 0.2622, 0.7961, 0.1796], ["H", "2a", 0.2975, 0.3186, 0.1655], ["H", "2a", 0.3049, 0.3068, 0.6883], ["H", "2a", 0.3123, 0.0028, 0.8336], ["H", "2a", 0.3705, 0.2893, 0.4161], ["H", "2a", 0.4013, 0.6565, 0.5771], ["H", "2a", 0.4186, 0.6387, 0.1037], ["H", "2a", 0.4466, 0.7427, 0.9316], ["H", "2a", 0.455, 0.6698, 0.7178], ["H", "2a", 0.4606, 0.0318, 0.3412], ["N", "2a", 0.1712, 0.1505, 0.2268], ["Cl", "2a", 0.4995, 0.5306, 0.3638]]}}, "measured": ["Measured at 173 K: a = 9.547 Å, b = 7.151 Å, c = 12.171 Å and β = 111.48° (Chen et al., Organic & biomolecular chemistry, 2016; COD 7154811). The relaxed volume is 5.5% smaller. In the measured cell, the relaxed fractional coordinates put every atom but H within 0.13 Å of its measured place, and every H within 0.28 Å. A measured place of H is often rough, above all where it was found with X-rays, which hardly see H and put it too near the atom that it is bonded to."], "notes_on_the_results": {"notes": ["DFT reaches this structure both by itself and after a learned potential has taken the relaxation's first steps. No distortion of lower symmetry was looked for, except any that an order of spins or orbitals brings, so the crystal may be unstable against one.", "Its volume ends 5% smaller than in the measured structure from which it began. The calculation leaves out thermal and zero-point expansion.", "The strongest bonds, judged by their lengths, form separate C₁₇H₂₀NCl groups, and the shortest contact between those is H–H at 2.31 Å. Between atoms other than H it is C–C at 3.48 Å.", "No moments survive from a start with parallel spins.", "The band gap is direct, at a point near k = (0.5, 0.25, 0). The valence bands are as high at the zone-boundary point k = (0.5, 0, 0), to within 0.01 eV. Here k is in the reciprocal axes of the conventional cell."]}, "run_times": {"relaxation_and_ground_state": ["The learned potential PET-MAD, first guess at the structure, which DFT may not use (78 atoms): 41 s on 4 vCPUs (Intel Xeon).", "r²SCAN+rVV10 single point, 2 runs (78 atoms, 12 k-points, spin-polarised): 16 to 18 s each on 16 vCPUs (AMD EPYC).", "r²SCAN+rVV10 relaxation, 4 runs (78 atoms): from 42 s (60 k-points, 2 steps) to 89 s (12 k-points, 15 steps) on 16 vCPUs, summing to 3.8 min.", "r²SCAN+rVV10 single point with band energies, 3 runs (78 atoms, 18 k-points): from 31 s (bands at 23 k-points) to 86 s (bands at 61 k-points) on 16 vCPUs, summing to 2.6 min.", "Together these used 1.9 vCPU-hours."]}}